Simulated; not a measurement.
{"formula": "TlAgBeF4", "space_group": "P2_1/m", "property": "band gap", "method": {"name": "HSE06, without phonons or spin–orbit coupling, but for the values that name the coupling", "program": "dft"}, "notes": ["HSE06's band edges were sought on its k-mesh, at points where the ground state's bands lie at or near their edges, and where its own levels pointed to a narrower gap. So a place that symmetry doesn't fix is usually taken from those bands, and is only rough.", "The change that spin–orbit coupling makes to the gap is from HSE06 made self-consistent with it.", "In our tests on five halides of Tl or Pb, HSE06's gap with the coupling was 0.4 to 1.0 eV narrower than the measured one.", "Coordinates of k are in the reciprocal axes of the conventional cell."], "structure": {"cell": {"a": 5.026, "b": 5.463, "c": 7.399, "beta": 98.52}, "sites": [["Tl", "2e", 0.2009, 0.25, 0.1125], ["Ag", "2e", 0.8602, 0.25, 0.4396], ["Be", "2e", 0.4486, 0.25, 0.7111], ["F", "2e", 0.3392, 0.25, 0.5031], ["F", "2e", 0.7605, 0.25, 0.7394], ["F", "4f", 0.3472, 0.0178, 0.8009]], "relaxed_in": "r²SCAN", "starting_structure": "a calculated one from the Alexandria database"}, "values": {"band_gap_eV": 4.28, "gap_type": "indirect", "valence_top_at": "near k = (0.2, 0.17, −0.3)", "conduction_bottom_at": "near k = (0, 0.17, 0.5)", "least_direct_gap_eV": 4.36, "least_direct_gap_at": "near k = (0, 0.17, 0.5)", "band_gap_with_spin_orbit_eV": 4.2, "least_direct_gap_with_spin_orbit_eV": 4.29}, "ground_state": {"method": "r²SCAN", "program": "dft", "energy_above_hull_meV_per_atom": 0, "band_gap_eV": 3.22, "band_gap_with_spin_orbit_eV": 3.12, "magnetic_order": "none"}, "notes_on_the_results": {"on_the_method": {"known_error": "In our tests on ten ionic halides to which it gave 4 to 6 eV, HSE06 was 1.1 to 2.6 eV narrower than the measured band gap."}}, "run_times": {"this_property": ["HSE06 single point with band energies, 2 runs (14 atoms): 13 s (30 k-points, bands at 7 k-points) and 14 s (24 k-points, bands at 4 k-points) on 16 vCPUs (Intel Xeon).", "HSE06+SOC single point with band energies (14 atoms, 24 k-points, bands at 4 k-points): 2.5 min on 16 vCPUs (Intel Xeon).", "Together these used 47 vCPU-minutes."]}}